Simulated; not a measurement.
{"formula": "Li2BaTiSe4", "space_group": "I-42m", "property": "relaxed structure and formation energy", "method": {"name": "r²SCAN+rVV10", "program": "dft"}, "notes": ["A learned potential took the relaxation's first steps, and DFT finished it. No distortion of lower symmetry was looked for, except any that an order of spins or orbitals brings, so the crystal may be unstable against one.", "The hull is built from a list of measured and predicted phases of these elements, in the same method. Most of those were relaxed by a learned potential and then loosely by DFT, which in a few left the potential's cell as it was.", "In our tests the cohesive energies of 22 transition metals missed by 0.4 eV per atom on average, and a compound carries its elements' errors in proportion.", "The formation energy is relative to bcc Li, bcc Ba, ω-Ti (lower in r²SCAN+rVV10 than its usual form) and trigonal Se.", "Our list of phases has no other structure of this formula, so none was compared.", "The gap in r²SCAN+rVV10 is typically 20 to 30% too narrow, by our tests."], "values": {"formation_energy_eV_per_atom": -1.607, "energy_above_hull_meV_per_atom": 34, "cohesive_energy_eV_per_atom": 4.26, "band_gap_eV": 1.87, "gap_is_direct": true, "least_direct_gap_eV": 1.87, "density_g_per_cm3": 4.13, "volume_Å3_per_atom": 25.85, "magnetic_order": "none", "dimensions_of_bonding": 3, "is_polar": false, "nearest_neighbours_Å": {"Ti–Se": 2.39, "Li–Se": 2.64, "Ba–Se": 3.31}, "neighbours": {"Li": "4 Se at 2.64 Å [LiSe₄, with angles of 94 and 148°]", "Ba": "8 Se (4 at 3.31 and 4 at 3.43 Å) [BaSe₈ triangular dodecahedron]", "Ti": "4 Se at 2.39 Å [TiSe₄ tetrahedron]", "Se": "1 Ti at 2.39 Å, 2 Li at 2.64 Å and 2 Ba at 3.31 and 3.43 Å"}, "lowest_mixture_of_other_formulas": [{"formula": "Ba2TiSe4", "space_group": "P2_1/m", "share_of_atoms": 0.438, "formation_energy_eV_per_atom": -1.971, "structure_is_from": "Alexandria"}, {"formula": "Li2TiSe3", "space_group": "C2/m", "share_of_atoms": 0.375, "formation_energy_eV_per_atom": -1.367, "structure_is_from": "Alexandria"}, {"formula": "Li2Se", "space_group": "Fm-3m", "share_of_atoms": 0.188, "formation_energy_eV_per_atom": -1.42, "structure_is_from": "the Materials Project"}], "energy_above_that_mixture_meV_per_atom": 34}, "structure": {"cell": {"a": 7.01, "c": 8.417}, "sites": [["Li", "4d", 0, 0.5, 0.25], ["Ba", "2a", 0, 0, 0], ["Ti", "2b", 0, 0, 0.5], ["Se", "8i", 0.1966, 0.1966, 0.3359]], "relaxed_in": "r²SCAN+rVV10", "before_relaxation": {"source": "a calculated one from the Alexandria database", "space_group": "I-42m", "cell": {"a": 7.076, "c": 8.549}, "sites": [["Li", "4d", 0, 0.5, 0.25], ["Ba", "2a", 0, 0, 0], ["Ti", "2b", 0, 0, 0.5], ["Se", "8i", 0.1957, 0.1957, 0.3361]]}}, "notes_on_the_results": {"notes": ["Through its 4 Se, Li shares edges with 4 Ba, and corners with 4 Li (Li–Se–Li 140°) and 4 Ti. Through its 8 Se, Ba shares edges with 8 Li and 2 Ti, and corners with 8 Ba and 4 Ti. Through its 4 Se, Ti shares edges with 2 Ba, and corners with 8 Li and 4 Ba.", "No moments survive from a start with parallel spins.", "The band gap is direct, at the zone-boundary point k = (0, 0, 1). Here k is in the reciprocal axes of the conventional cell."], "on_the_method": {"known_error": "On compounds with a large volume per atom in our tests, it missed measured formation enthalpies by 0.06 eV per atom and volumes by 1.7% on average. Its competing phases and elements may have used any of our builds. Put on one zero, their energies agreed within 0.13 meV per atom in nine of ten, but about one magnetic run in fifty ended in another state."}}, "run_times": {"relaxation_and_ground_state": ["The learned potential PET-MAD, first guess at the structure, which DFT may not use (8 atoms): 12 s on 4 vCPUs (AMD EPYC).", "r²SCAN+rVV10 single point, 2 runs (8 atoms): 12 s (75 k-points, spin-polarised) and 13 s (192 k-points) on 4 vCPUs (Intel Xeon).", "r²SCAN+rVV10 relaxation (8 atoms, 75 k-points, 5 steps): 14 s on 4 vCPUs (Intel Xeon).", "r²SCAN+rVV10 single point with band energies, 3 runs (8 atoms, 75 k-points): from 10 s (bands at 10 k-points) to 16 s (bands at 59 k-points) on 4 vCPUs (Intel Xeon), summing to 37 s.", "Together these used 5.9 vCPU-minutes."]}}